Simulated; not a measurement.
{"formula": "LaCuO2", "space_group": "R-3m", "property": "point defect", "of": {"defect": "N on O's site"}, "method": {"name": "r²SCAN supercell at one k-point, searched from several starting structures in PBEsol, corrected for its size, and set against HSE06's band edges", "program": "VASP 6.6.1, with our DFT code for the band edges and the permittivity, and pydefect 0.10.1 for the correction", "known_error": "Twenty-four acceptors' levels were 0.26 eV from measured ones on average, and mostly too deep; formation energies were 0.5 eV off for Schottky and Frenkel pairs, nearly all in halides, and a like calculation of neutral oxygen vacancies was 0.8 eV off."}, "notes": ["Charges from +1 to −1 were calculated, in a supercell of 48 atoms whose images lie 9.8 Å apart. There, at one mean-value k-point, away from Γ, VASP relaxed seven defect structures with PBEsol, and then, with r²SCAN, the best at each charge that the defect held. A relaxation stops, often at its first step in the second functional, once it is predicted to gain under 4 meV more in the first or 8 meV in the second, and that gain is counted. One that runs out of steps may have up to 50 meV left. The size correction (after Kumagai and Oba) uses a static permittivity of 8.3 to 14.2 by axis.", "N₂ and O₂ are taken as no richer than at 1000 K and 1 bar, and all else is at 0 K.", "Each charge's spin was chosen in PBEsol, at a k-point that splits degenerate levels, so a higher one may be the true one. Only the nearest neighbours are listed, so longer bonds may be left out. HSE06 often makes so wide a gap too narrow, by a few tenths of an eV or, in the widest, by over 2 eV, so levels may lie further from one edge or both than is given, and one just inside the true gap may be missed. The edges' error also passes into the formation energies of charged states, and of those with a shallow or localised carrier.", "The remaining notes are on the crystal's structure and ground state.", "r²SCAN binds monovalent Cu in oxides too weakly against divalent Cu and the metal, by about 0.1 eV for each Cu atom in our test against measurement. So it makes Cu₂O unstable against CuO and Cu, though the real one is stable.", "r²SCAN puts Cu's and Ag's filled d levels too high, so such a compound's gap is typically 0.8 to 1.5 eV too narrow, and can close."], "caution": "Some of these results are doubtful; see the notes after them.", "values": {"host_band_gap_eV": 3.87, "stable_charges": null, "transition_levels": [{"charges": "+1/0", "above_valence_band_eV": null, "below_conduction_band_eV": null}, {"charges": "0/-1", "above_valence_band_eV": 1.7, "below_conduction_band_eV": 2.16}], "formation_energy_with_fermi_level_at_valence_band_top_eV": {"+1": null, "0": 3.94, "-1": 5.64}, "formation_energy_with_fermi_level_in_mid_gap_eV": 3.71, "growth_for_these_energies": {"favours_the_defect": "most", "chemical_potentials_from_elements_at_0_K_eV": {"N": -1.03, "O": -1.64}, "in_equilibrium_with": ["the phases into which the crystal would decompose, in its place", "elemental Cu", "N₂ gas at 1000 K and 1 bar", "solid La₄CuO₇ from Alexandria"]}, "unpaired_electrons": {"+1": null, "0": 1, "-1": 0}, "capture_of_a_carrier": {"charge_before": 0, "captures": "electron", "zero_phonon_line_eV": 2.16, "relaxation_energy_eV": null, "mean_phonon_energy_meV": null, "huang_rhys_factor": null, "classical_barrier_to_nonradiative_capture_eV": null, "emission_peak_if_radiative_eV": null, "emission_width_at_300_K_eV": null}}, "structure": {"cell": {"a": 3.853, "c": 16.889}, "sites": [["La", "3a", 0, 0, 0], ["Cu", "3b", 0, 0, 0.5], ["O", "6c", 0, 0, 0.3937]], "relaxed_in": "r²SCAN", "starting_structure": "a measured one from the Crystallography Open Database"}, "ground_state": {"method": "r²SCAN", "program": "our DFT code", "energy_above_hull_meV_per_atom": 19, "magnetic_order": "none"}, "notes_on_the_results": {"notes": ["Aligned by the mean electrostatic potential, HSE06's valence-band top lies 0.89 eV below r²SCAN's, and its conduction-band bottom 0.22 eV above r²SCAN's, whose gap is 2.75 eV with the supercell's settings. Unless it is said below, a deep level stays put while those edges move, so its depth changes by that edge's shift.", "At a charge of −1, it has 1 Cu at 1.78 Å and 3 La at 2.40 Å, where O had 1 Cu at 1.79 Å and 3 La at 2.45 Å. At a charge of 0, with one unpaired electron and 80% of the atoms' spin on one N and one Cu, it has 1 Cu at 1.74 Å and 3 La at 2.47 to 2.56 Å, where O had 1 Cu at 1.79 Å and 3 La at 2.45 Å. At a charge of +1, with two unpaired electrons and 72% of the atoms' spin on one N and one Cu, it has 1 Cu at 1.72 Å and 3 La at 2.61 Å, where O had 1 Cu at 1.79 Å and 3 La at 2.45 Å.", "These energies put the crystal 19 meV per atom above its competing phases of other formulas, which is within the functional's error, so it is taken as level with them, which narrows the chemical potentials' range or fixes them.", "At a charge of 0 the defect can capture an electron from the conduction-band bottom, which frees 2.16 eV. The energy that the atoms then give to phonons is too sensitive to the small forces that were left on the initial structure, so it isn't given, and nor is what follows from it. Any error in HSE06's gap passes into these energies.", "Much of the conduction-band bottom lies on La, whose 4f levels r²SCAN misplaces, so the defect's levels are less sure than usual.", "This method gives each carrier all of its band edge's move from r²SCAN to HSE06, or none of it, though a carrier may really take a part. Carriers that several atoms near the defect share are given none, which may leave the calculated state too low at a charge of +1 and 0. So the energy at a charge of +1 turns on that, and isn't settled. That leaves the list of stable charges and the level (+1/0) unsettled.", "With two or more holes, this defect may have a lower structure than the search found, since the atoms around it can then bond or move in more ways than were tried. So the values that this is likeliest to change aren't given, and the others are for the structures that were found."]}, "run_times": {"this_property": ["Our DFT code, r²SCAN single point (4 atoms, 196 k-points): 6 s on 4 vCPUs (AMD EPYC).", "Our DFT code, HSE06 single point with band energies (4 atoms, 196 k-points, bands at 1 k-point): 17 s on 16 vCPUs (AMD EPYC).", "Our DFT code, r²SCAN single point with band energies (4 atoms, 256 k-points, bands at 4 k-points): 6 s on 4 vCPUs (AMD EPYC).", "Our DFT code, r²SCAN DFPT Γ-point phonons, permittivity and Born charges with their ground state (4 atoms, 196 k-points, further k-points of its own for the field's response): 22 s on 4 vCPUs (AMD EPYC).", "pydefect, finite-size charge corrections, 14 runs: 2 to 3 s each on 4 vCPUs (AMD EPYC), summing to 32 s.", "Its runs, timed or not, include those on the perfect crystal, and any on an element, but not those behind its hull of competing phases."]}}